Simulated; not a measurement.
{"formula": "B4C", "space_group": "Cm", "property": "relaxed structure and ground state", "method": {"name": "r²SCAN", "program": "ABINIT 10.8.3", "in_general": "The crystal is relaxed with density functional theory in ABINIT, a plane-wave PAW code, using r²SCAN, a meta-GGA functional, with spin. DFT starts from a learned potential's guess (PET-MAD or PET-OMat) where that lies near the starting structure, and from the starting structure too where the guess goes far. A few collinear magnetic orders are tried wherever a moment survives, and the relaxation keeps the starting symmetry unless such an order lowers it. All this is at 0 K, for perfectly ordered crystals, without zero-point energy, spin–orbit coupling, a Hubbard U or long-range dispersion forces. ABINIT's PAW files are the JTH set, which was made with PBE.", "caveats": ["Real boron carbide has mostly B₁₁C icosahedra and C–B–C chains, and is rhombohedral because the C takes different places in different icosahedra. In this ordered monoclinic model it always takes the same."]}, "structure": {"cell": {"a": 8.756, "b": 5.595, "c": 5.048, "beta": 118.83}, "sites": [["B", "2a", 0, 0, 0], ["B", "2a", 0.1855, 0, 0.6573], ["B", "2a", 0.3838, 0, 0.6318], ["B", "2a", 0.6942, 0, 0.809], ["B", "4b", 0.0249, 0.1625, 0.3243], ["B", "4b", 0.1329, 0.2568, 0.1189], ["B", "4b", 0.2511, 0.2544, 0.5145], ["B", "4b", 0.3569, 0.161, 0.3045], ["C", "2a", 0.1967, 0, 0.9946], ["C", "2a", 0.5732, 0, 0.9238], ["C", "2a", 0.8176, 0, 0.7012]], "relaxed_in": "r²SCAN", "starting_structure": "a calculated one from the Materials Project", "before_relaxation": {"space_group": "Cm", "cell": {"a": 8.755, "b": 5.594, "c": 5.046, "beta": 118.8}, "sites": [["B", "2a", 0, 0, 0], ["B", "2a", 0.1852, 0, 0.6566], ["B", "2a", 0.3833, 0, 0.631], ["B", "2a", 0.6939, 0, 0.8082], ["B", "4b", 0.0248, 0.1625, 0.3239], ["B", "4b", 0.1327, 0.2569, 0.1184], ["B", "4b", 0.2509, 0.2544, 0.5141], ["B", "4b", 0.3566, 0.161, 0.3039], ["C", "2a", 0.1964, 0, 0.9943], ["C", "2a", 0.5729, 0, 0.9228], ["C", "2a", 0.8176, 0, 0.7012]]}}, "values": {"volume_Å3_per_atom": 7.22, "density_g_per_cm3": 2.54, "formation_energy_eV_per_atom": -0.123, "band_gap_eV": 3.23, "least_direct_gap_eV": 3.5, "magnetic_order": "none"}, "notes_on_the_results": {"notes": ["Relaxed B₄C: space group Cm, 15 atoms in the primitive cell, 7.22 Å³ per atom, 2.54 g/cm³", "Neighbours: B1 and B6 have 2 C at 1.58 to 1.76 Å and 4 B at 1.75 to 1.80 Å. B2, B3 and B7 have 1 C at 1.60 to 1.66 Å and 5 B at 1.75 to 1.83 Å. B4 has 2 C at 1.43 Å (179° apart). B5 has 6 B at 1.73 to 1.83 Å. B8 has 5 B (1 at 1.73, 1 at 1.79 and 3 at 1.80 Å) and 1 C at 1.76 Å. C1 has 6 B (1 at 1.66, 1 at 1.74 and 4 at 1.76 Å). C2 and C3 have 4 B at 1.43 to 1.61 Å.", "Formation energy: −0.123 eV per atom, from α-rhombohedral B (space group R-3m) and graphite (space group P6_3/mmc).", "Magnetism: no moments survive from a start with parallel spins.", "Band gap (r²SCAN): 3.23 eV, indirect, from the zone-boundary point k = (1, 0, 0) to the zone-boundary point k = (0, 0, 0.5). The least direct gap is 3.50 eV, at the zone-boundary point k = (0, 0, 0.5). Here k is in the reciprocal axes of the conventional cell."]}, "run_times": {"this_calculation": ["The learned potential PET-MAD, first guess at the structure, which DFT may not use (15 atoms): 10 s on 4 vCPUs (AMD EPYC).", "ABINIT, r²SCAN single point, 2 runs (15 atoms): 69 s (48 k-points, spin-polarised, light settings) and 75 s (189 k-points) on 16 vCPUs.", "The learned potential PET-OMat, finite-difference Hessian to precondition DFT's relaxation (15 atoms): 10 s on 4 vCPUs (AMD EPYC).", "ABINIT, r²SCAN relaxation (15 atoms, 48 k-points, 3 steps): 2.0 min on 16 vCPUs (AMD EPYC).", "ABINIT, r²SCAN single point with band energies (15 atoms, 80 k-points, bands at 174 k-points): 1.9 min on 16 vCPUs (AMD EPYC).", "Together these used 1.7 vCPU-hours."]}}